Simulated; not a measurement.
{"formula": "Ba6Pt2Se", "space_group": "R3", "property": "Bader charges", "method": {"name": "r²SCAN, with Bader's analysis of the density", "program": "our DFT code", "known_error": "In our tests on over 100 crystals, our DFT code's and VASP's mean charges of an element differed by 0.01 e in the median, and by about 0.3 e at most, in perchlorates, where our DFT code's match a calculation with all the electrons."}, "notes": ["Sites are numbered by element in the order of the structure's list, and are given only where an element's atoms differ by 0.05 e or more.", "A Bader charge is not an oxidation state: in a salt it's usually smaller, and in an alloy it also counts how the atoms share the space.", "Our own script averages the atoms' charges, and gives any maximum of the density on a bond between two like atoms of a non-metal or metalloid to those atoms.", "Electrons between the atoms, as in an electride, count as an atom's unless the density has a maximum there.", "The values leave out spin–orbit coupling."], "structure": {"cell": {"a": 7.959, "c": 22.79}, "sites": [["Ba", "9b", 0.0025, 0.3412, 0], ["Ba", "9b", 0.0089, 0.6979, 0.5031], ["Pt", "3a", 0, 0, 0.4132], ["Pt", "3a", 0, 0, 0.5911], ["Se", "3a", 0, 0, 0.9183]], "relaxed_in": "r²SCAN", "starting_structure": "a calculated one from the Alexandria database"}, "values": {"mean_charges_e": {"Ba": 0.91, "Pt": -1.97, "Se": -1.52}, "charges_of_unlike_sites_e": {"Ba1": 0.96, "Ba2": 0.86, "Pt1": -2.1, "Pt2": -1.84}, "mean_basin_volumes_Å3": {"Ba": 45.1, "Pt": 51.0, "Se": 44.4}}, "ground_state": {"method": "r²SCAN", "program": "our DFT code", "energy_above_hull_meV_per_atom": 94, "magnetic_order": "none"}, "run_times": {"this_property": ["Our DFT code, r²SCAN single point with Bader charges (9 atoms, 245 k-points): 26 s on 16 vCPUs (Intel Xeon)."]}}